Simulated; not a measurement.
{"formula": "Na3Sr(CO3)(PO4)", "space_group": "P2_1", "property": "band gap", "method": {"name": "HSE06, without phonons or spin–orbit coupling, but for the values that name the coupling", "program": "dft"}, "notes": ["Coordinates of k are in the reciprocal axes of the conventional cell."], "caution": "The crystal's structure or ground state is in some doubt; see the notes after the results.", "structure": {"cell": {"a": 5.28, "b": 6.864, "c": 9.096, "beta": 91.31}, "sites": [["Na", "2a", 0.0142, 0, 0.337], ["Na", "2a", 0.0223, 0.3264, 0.0261], ["Na", "2a", 0.4892, 0.2724, 0.4688], ["Sr", "2a", 0.4704, 0.5969, 0.1803], ["C", "2a", 0.0227, 0.071, 0.6527], ["P", "2a", 0.4909, 0.5555, 0.8256], ["O", "2a", 0.0259, 0.1135, 0.7923], ["O", "2a", 0.187, 0.5735, 0.421], ["O", "2a", 0.2313, 0.0297, 0.5892], ["O", "2a", 0.357, 0.9438, 0.0544], ["O", "2a", 0.2223, 0.5892, 0.8832], ["O", "2a", 0.4734, 0.4264, 0.6871], ["O", "2a", 0.3677, 0.2452, 0.2134]], "relaxed_in": "r²SCAN", "starting_structure": "a calculated one from the Materials Project"}, "values": {"band_gap_eV": 6.26, "gap_type": "direct", "valence_top_at": "Γ", "conduction_bottom_at": "Γ", "least_direct_gap_eV": 6.26, "band_gap_with_spin_orbit_eV": 6.26}, "ground_state": {"method": "r²SCAN", "program": "dft", "energy_above_hull_meV_per_atom": 10, "band_gap_eV": 5.13, "magnetic_order": "none"}, "notes_on_the_results": {"notes": ["The valence bands are as high at a point near k = (0, 0.22, 0), to within 0.01 eV.", "Spin–orbit coupling doesn't change the gap in r²SCAN on this structure, and so is taken not to change HSE06's.", "The remaining notes are on the crystal's structure and ground state.", "The crystal's relaxation moved far from the starting structure.", "Learned potentials relaxed some other structures of this formula and put them higher, and DFT didn't calculate them, so one may still be lower."], "on_the_method": {"known_error": "In our tests on 19 crystals other than halides to which it gave over 6 eV, HSE06 missed the measured gap, mostly an edge of absorption, by 0.65 eV on average, and was usually too narrow."}}, "run_times": {"this_property": ["HSE06 single point with band energies, 2 runs (26 atoms, 18 k-points): 32 s (bands at 1 k-point) and 34 s (bands at 7 k-points) on 16 vCPUs (AMD EPYC).", "r²SCAN+SOC single point with band energies (26 atoms, 36 k-points, with a search for the band edges over many further k-points): 1.8 min on 16 vCPUs (AMD EPYC).", "Together these used 46 vCPU-minutes.", "Of these, the runs added for a study of the band edges with spin–orbit coupling (methods run: r²SCAN+SOC) used 29 vCPU-minutes.", "A calculation may also rest on runs that weren't added for it."]}}